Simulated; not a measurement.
{"formula": "Zr12AgAl3", "space_group": "P4/mmm", "property": "optical response and colour of a metal", "method": {"name": "r²SCAN", "program": "dft", "known_error": "In our tests on 21 metals, its reflectance near 633 nm missed the measured one by 4 percentage points in the median, but by 19 to 28 in copper, TiN and AuAl₂, and in an earlier test by 38 in VN."}, "notes": ["The spectrum is that of independent particles, without local fields or spin–orbit coupling. The free electrons' damping isn't calculated, but taken as 0.1 eV. The transitions between bands are smeared by 0.1 eV, and their lifetimes, which would smooth peaks and dips, are left out.", "A reflectance is a flat surface's at normal incidence, and the colour is that of its mirror reflection in daylight. They and ε are means over polarisations. The film is free-standing and has that mean ε, and the sunlight is AM1.5G. The sphere is far smaller than the wavelength, and a value for a range is a mean over photon energy.", "The lowest plasmon is taken as the first energy at which ε₁ rises through zero with an ε₂ under 2, or under 5 if that zero is sharp. The strongest peak of energy loss can lie far higher. Over 8 eV ε₁ often grazes zero, so the plasmon can be many eV wide, and another zero could have counted. Its energy hasn't been tested against measurement."], "structure": {"cell": {"a": 4.38, "c": 17.544}, "sites": [["Zr", "1a", 0, 0, 0], ["Zr", "1b", 0, 0, 0.5], ["Zr", "2g", 0, 0, 0.2507], ["Zr", "4i", 0, 0.5, 0.1277], ["Zr", "4i", 0, 0.5, 0.3758], ["Ag", "1c", 0.5, 0.5, 0], ["Al", "1d", 0.5, 0.5, 0.5], ["Al", "2h", 0.5, 0.5, 0.2495]], "relaxed_in": "r²SCAN", "starting_structure": "a calculated one from the Alexandria database"}, "values": {"unscreened_plasma_energy_of_free_electrons_eV": 3.02, "polarisation_of_plasmon_and_onset": "none, as they are those of the mean ε", "lowest_plasmon_eV": 15.9, "interband_onset_eV": null, "reflectance_percent": {"450 nm": 55, "550 nm": 56, "633 nm": 58, "650 nm": 59}, "permittivity_at_633_nm": {"ε1": -3.8, "ε2": 21}, "interband_ε2": {"0.5 eV": 73, "0.75 eV": 67, "1 eV": 53, "1.25 eV": 41, "1.5 eV": 33, "2 eV": 21, "3 eV": 15, "5 eV": 6.2}, "plasmonic_quality_−ε1/ε2_at_633_nm": 0.18, "colour_CIELAB": {"L*": 80, "a*": 0, "b*": 1, "C*": 1}, "sunlight_absorbed_by_an_opaque_piece_percent": 37, "daylight_through_a_10_nm_film_percent": 21, "width_of_hyperbolic_range_eV": 0.0, "absorption_of_a_small_sphere_in_water_um2_per_um3": {"400 to 700 nm": 14, "700 to 1350 nm": 4.0}, "mean_interband_ε2_from_800_to_2500_nm": 52}, "ground_state": {"method": "r²SCAN", "program": "dft", "energy_above_hull_meV_per_atom": 26, "magnetic_order": "none"}, "notes_on_the_results": {"notes": ["The mean ε₁ first rises through zero at 0.61 eV, but with an ε₂ of 72 that is too damped to count as a plasmon. The lowest zero that is sharp, or has little loss, is the plasmon at 15.90 eV.", "Up to 8 eV, the mean ε₂ of the transitions between bands has a local peak of 7.1 at 7.3 eV. It is already over 1 at 0.3 eV, the lowest energy that is looked at, so no onset is given. A clear window, in which it stays under 1 just above the plasmon, is looked for only where the plasmon lies under 5 eV.", "At 633 nm, depending on the polarisation, it reflects 57% across c and 59% along c, a contrast of 2 points.", "The absorption of a small sphere of it in water has no strong, clear peak between 0.5 and 5 eV, but rises to 85 μm² per μm³ by 5 eV. The sphere's plasmon needs ε₁ near −3.5 and a small ε₂.", "From 6.52 eV to 6.78 eV, ε₁ is negative for one polarisation and positive for another, and that is the widest of several such stretches. But to count as hyperbolic it has to be larger in size than ε₂ in both, and no such range is 0.05 eV wide. Within that stretch it comes nearest at 6.72 eV, where ε is −0.55 + 6.7i across c and 0.61 + 6.9i along c."]}, "run_times": {"this_property": ["r²SCAN single point with independent-particle optics (16 atoms, 196 k-points, 98-point k-mesh for the optics, 244 bands, k·p interpolation between the k-points): 2.8 min on 4 vCPUs (Intel Xeon)."]}}